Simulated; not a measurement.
{"formula": "Ca3YSc3Te8", "space_group": "R-3m", "property": "plasma frequency and Fermi velocity", "method": {"name": "r²SCAN+rVV10", "program": "The DFT code and BoltzTraP2 26.3.1", "known_error": "In our tests on 28 metals, its plasma frequencies missed the measured ones by 13% in the median and were mostly too high, most of all in the magnets Fe and FeSn, at 1.7 and 2.6 times the measured."}, "notes": ["BoltzTraP2 interpolated the bands from 146 irreducible k-points. The sums over the Fermi surface are at 300 K, without spin–orbit coupling. The plasma frequency is Drude's, unscreened. All electrons are taken to have one mean free path λ, which isn't calculated. Correlations that make electrons heavier are left out."], "structure": {"cell": {"a": 8.489, "c": 21.498}, "sites": [["Ca", "9d", 0.5, 0, 0.5], ["Y", "3a", 0, 0, 0], ["Sc", "9e", 0.5, 0, 0], ["Te", "6c", 0, 0, 0.256], ["Te", "18h", 0.1594, 0.8406, 0.5867]], "relaxed_in": "r²SCAN+rVV10", "starting_structure": "a calculated one from the Alexandria database"}, "values": {"plasma_frequency_eV": 2.71, "rms_fermi_velocity_1e5_m_per_s": 4.7, "resistivity_times_mean_free_path_1e-16_ohm_m2": 32.9, "lowest_plasma_frequency_eV": 2.29, "highest_plasma_frequency_eV": 2.9, "resistivity_times_mean_free_path_along_best_axis_1e-16_ohm_m2": 29.7, "resistivity_times_mean_free_path_along_worst_axis_1e-16_ohm_m2": 41.8}, "ground_state": {"method": "r²SCAN+rVV10", "program": "dft", "energy_above_hull_meV_per_atom": 43, "magnetic_order": "none"}, "notes_on_the_results": {"notes": ["The plasma frequency is 2.90 eV in the ab plane and 2.29 along c, with a root mean square of 2.71. On their own k-mesh, these sums have 0.38 states per eV and atom at the Fermi level.", "The resistivity times λ is 29.7 × 10⁻¹⁶ Ω m² in the ab plane and 41.8 along c, with a harmonic mean of 32.9.", "The remaining notes are on the crystal's structure and ground state.", "The ground state's Fermi level lies about 0.7 eV above a gap of about 0.7 eV, with 2 electrons between them for every 15 atoms."]}, "run_times": {"this_property": ["r²SCAN+rVV10 single point with band energies, 5 runs (15 atoms, 5×5×5 k-mesh): from 10 s (bands at 32 k-points) to 44 s (bands at 320 k-points) on 16 vCPUs (AMD EPYC), summing to 2.5 min.", "BoltzTraP2, band interpolation and Boltzmann transport, 3 runs (15 atoms, 5 bands): from 3 s (32 irreducible k-points) to 3 s (146 irreducible k-points) on 4 vCPUs (AMD EPYC), summing to 9 s.", "Together these used 40 vCPU-minutes."]}}